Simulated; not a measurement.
{"material": "PtSi on CdSe(0001)", "family": "semiconductors under one contact", "design": {"semiconductor": "CdSe", "face": "(0001)", "contact": "PtSi"}, "name": "PtSi on CdSe(0001)", "semiconductor": "CdSe", "semiconductor_face": "(0001)", "contact": "PtSi", "contact_structure": "MnP type", "contact_space_group": "Pnma", "spin": "none, so any magnetic order is left out", "terminating_element": null, "segregated_element": null, "method": "Periodic cells of alternating semiconductor and contact, each with two interfaces and its own orientation of the contact, which takes the strain. The learned potential PET-MAD chose each cell's endings and arrangement. Our DFT code then relaxed all but the semiconductor's middle in r²SCAN (PAW, 480 eV). A barrier joins r²SCAN's Fermi level to the bulk's HSE06 band edges through the electrostatic potential in that middle, with spin–orbit coupling in the valence edge. It is the named face's, and the interface energy is the mean of that face's and the opposite one's. The interface energy is against the bulk semiconductor and the strained contact, whose strain energy is the learned potential's, at the chemical potentials given, which are in the middle of any range that is left free, and against the pure element for any added atoms. That with no reservoir has each cell at the potentials that favour it least, of those that the two crystals allow. A relaxation has settled once its forces are under 0.12 eV/Å and the next step promises under 0.03 eV, or once they are under 0.35 eV/Å and two steps have gained under 0.03 eV.", "check_against_measurements": {"summary": "The calculated electron barriers were compared with 84 published values, for cleanly laid metals and a few silicides on 16 semiconductors, and their difference between two semiconductors under one contact was 0.42 eV off (root mean square), or 0.38 eV without two partly finished cases. Diamond, SiC, GaN and ZnO were then set aside, as their barriers had been 0.6 to 1.2 eV off in separate checks of changing the contact, and on the other eleven it was 0.30 eV off, against 0.58 eV for predicting none, with barriers that were 0.16 eV too low on average, and nearly 0.4 eV on ZnS, ZnTe and CdTe. The difference between two contacts on one III–V crystal was worse than predicting none, and so was that between two nitrides or other such compounds on Si or Ge. On Ge, counting a later comparison, six of the seven contacts that were calculated under 0.35 eV measure 0.49 to 0.60. The ordered alloys, InAs, GaSb, AlSb, AlP, BP, BAs, BeTe, CdSe, the polar faces of CdS, compound contacts on any of these but Si and Ge, hole barriers, interface energies and the effect of changing the face are unchecked.", "properties": {"electron barrier": {"bar": "missed, with an error in a change of 0.42 eV, against a bar of 0.40 and 1.50 for predicting no change, once two partly finished cases are counted", "least_change_taken_as_resolved": "0.45 eV"}}, "failed": {"a barrier's change between two contacts on one III–V crystal": "an error in a change of 0.22 eV, against a bar of 0.40 and 0.17 for predicting no change", "a barrier's change between two nitrides or other such compounds on Si or Ge": "an error in a change of 0.36 eV, against a bar of 0.40 and 0.26 for predicting no change"}}, "notes": ["with one cell, the barrier is that of the arrangement found, and another search could give a different one", "on this polar face the barrier is rough, as the potential's slope in the semiconductor's middle is followed in a straight line to the face", "every interface is clean and at 0 K; the search lets the outer 3 to 4 Å of each crystal mix, which for a reactive metal can take up most or all of the contact, as that may be only 11 Å thick", "the search is short and can miss the lowest arrangement, and the barriers have no image lowering or band bending", "the k-mesh is shifted to leave out the zone's centre, so states at a band's very edge aren't sampled; a negative barrier means that the Fermi level lies in the band, and its size is rough", "VASP supplied the band edges' small steps from the k-mesh to the true extrema, and the spin–orbit shift", "the search could add or remove outer atoms, so the element that meets the contact needn't be the one that usually ends this face"], "caution": "Some of these results are doubtful; see the notes after them.", "electron_barrier_eV": 0.15, "hole_barrier_eV": 1.27, "hse06_band_gap_eV": 1.41, "interface_energy_J_per_m2": 0.69, "interface_energy_with_no_reservoir_J_per_m2": 0.96, "values_are": "means over the cells", "cells_without_a_result": 0, "barrier_standard_error_eV": 0.14, "barrier_standard_error_is": "from the 0.14 eV by which such a contact's cells usually scatter", "chemical_potentials_against_the_elements_eV": {"Cd": -0.76, "Se": -0.76, "Pt": -0.69, "Si": -0.69}, "cells": [{"contact_face": "(001)", "contact_strains_percent": [4.2, -3.2], "area_angstrom2": 81.8, "formula": "Cd40Pt48Se40Si44", "electron_barrier_eV": 0.15, "hole_barrier_eV": 1.27, "interface_energy_J_per_m2": 0.69, "rough_electron_barrier_at_the_opposite_face_eV": -0.51, "k_mesh": [4, 4, 1], "largest_force_eV_per_angstrom": 0.089, "relaxation_settled": true, "thickest_mixed_layer_angstrom": 0.0, "contact_atoms": 92, "contact_atoms_over_3.6_angstrom_from_the_semiconductors": 71, "structure_from_the_learned_potential": {"lattice_angstrom": [[0.0, 7.528, 0.0], [-10.865, -3.764, 0.0], [3.067, 2.918, 45.816]], "species": ["Si", "Si", "Si", "Si", "Si", "Si", "Si", "Pt", "Pt", "Pt", "Pt", "Pt", "Pt", "Pt", "Pt", "Si", "Si", "Si", "Si", "Se", "Se", "Se", "Se", "Se", "Cd", "Cd", "Cd", "Cd", "Cd", "Se", "Se", "Se", "Se", "Se", "Cd", "Cd", "Cd", "Cd", "Cd", "Se", "Se", "Se", "Se", "Se", "Cd", "Cd", "Cd", "Cd", "Cd", "Se", "Se", "Se", "Se", "Se", "Cd", "Cd", "Cd", "Cd", "Cd", "Se", "Se", "Se", "Se", "Se", "Cd", "Cd", "Cd", "Cd", "Cd", "Se", "Se", "Se", "Se", "Se", "Cd", "Cd", "Cd", "Cd", "Cd", "Se", "Se", "Se", "Se", "Se", "Cd", "Cd", "Cd", "Cd", "Cd", "Se", "Se", "Se", "Se", "Se", "Cd", "Cd", "Cd", "Cd", "Cd", "Si", "Pt", "Pt", "Pt", "Pt", "Pt", "Pt", "Pt", "Pt", "Si", "Si", "Si", "Si", "Si", "Si", "Si", "Si", "Pt", "Pt", "Pt", "Pt", "Pt", "Pt", "Pt", "Pt", "Si", "Si", "Si", "Si", "Si", "Si", "Si", "Si", "Pt", "Pt", "Pt", "Pt", "Pt", "Pt", "Pt", "Pt", "Si", "Si", "Si", "Si", "Si", "Si", "Si", "Si", "Pt", "Pt", "Pt", "Pt", "Pt", "Pt", "Pt", "Pt", "Si", "Si", "Si", "Si", "Si", "Si", "Si", "Si", "Pt", "Pt", "Pt", "Pt", "Pt", "Pt", "Pt", "Pt"], "cartesian_positions_angstrom": [[-9.103, 0.331, -17.869], [-9.077, -3.322, -17.864], [-3.783, 4.204, -17.754], [-3.675, 0.374, -17.685], [-1.608, 6.028, -16.647], [-7.115, 2.331, -16.584], [-1.5, 2.215, -16.584], [-5.425, 0.632, -16.068], [-5.413, 4.035, -16.011], [-10.739, -3.402, -16.134], [-10.756, 0.518, -16.108], [-2.631, 4.031, -15.638], [-2.633, 0.385, -15.536], [-8.096, 0.174, -15.672], [-8.079, 4.47, -15.659], [-6.216, -1.422, -15.193], [-9.366, 2.314, -15.11], [-9.891, -1.454, -14.98], [-4.178, 2.281, -14.832], [-2.288, 6.601, -13.165], [-8.891, 2.438, -12.765], [-6.391, -1.293, -12.729], [-10.696, -1.314, -12.748], [-4.401, 2.452, -12.498], [-2.111, 3.97, -12.662], [-6.658, 3.743, -11.938], [-0.22, -0.043, -11.802], [-8.554, -0.048, -11.8], [-4.248, -0.117, -11.641], [-2.148, 3.797, -9.66], [-6.52, 3.739, -9.294], [-0.027, 0.017, -9.216], [-8.701, -0.004, -9.208], [-4.319, -0.0, -9.075], [-10.994, -1.179, -8.413], [-6.532, -1.292, -8.379], [-8.691, 2.529, -8.382], [-2.142, 6.126, -8.391], [-4.216, 2.613, -8.427], [-10.865, -1.255, -5.757], [-6.519, -1.255, -5.757], [-8.692, 2.509, -5.757], [-2.173, 6.273, -5.757], [-4.346, 2.509, -5.757], [-8.692, 0.0, -4.877], [-4.346, 0.0, -4.877], [-6.519, 3.764, -4.877], [0.0, 0.0, -4.877], [-2.173, 3.764, -4.877], [-8.692, 0.0, -2.212], [-4.346, 0.0, -2.212], [-6.519, 3.764, -2.212], [0.0, 0.0, -2.212], [-2.173, 3.764, -2.212], [-10.865, -1.255, -1.332], [-6.519, -1.255, -1.332], [-8.692, 2.509, -1.332], [-2.173, 6.273, -1.332], [-4.346, 2.509, -1.332], [-10.865, -1.255, 1.332], [-6.519, -1.255, 1.332], [-8.692, 2.509, 1.332], [-2.173, 6.273, 1.332], [-4.346, 2.509, 1.332], [-8.692, 0.0, 2.212], [-4.346, 0.0, 2.212], [-6.519, 3.764, 2.212], [0.0, 0.0, 2.212], [-2.173, 3.764, 2.212], [-8.692, 0.0, 4.877], [-4.346, 0.0, 4.877], [-6.519, 3.764, 4.877], [0.0, 0.0, 4.877], [-2.173, 3.764, 4.877], [-10.865, -1.255, 5.757], [-6.519, -1.255, 5.757], [-8.692, 2.509, 5.757], [-2.173, 6.273, 5.757], [-4.346, 2.509, 5.757], [-10.894, -1.305, 8.432], [-6.455, -1.309, 8.464], [-8.653, 2.484, 8.438], [-2.224, 6.343, 8.413], [-4.389, 2.468, 8.399], [-8.675, -0.071, 9.069], [-2.246, 3.791, 9.113], [0.014, 7.436, 9.291], [-4.362, 0.038, 9.48], [-6.49, 3.721, 9.43], [-2.1, 4.169, 11.72], [0.075, 0.065, 11.96], [-8.534, 0.105, 11.956], [-4.427, 0.296, 12.145], [-6.348, 3.593, 12.058], [-0.114, 2.645, 12.3], [-6.374, -1.418, 12.623], [-2.234, 6.634, 13.038], [-3.773, 3.17, 13.448], [-8.676, 3.243, 13.543], [-8.843, -0.348, 14.276], [-10.552, -2.078, 15.018], [-5.093, 5.2, 15.113], [-5.115, 1.37, 15.024], [-10.578, 1.196, 15.102], [-2.394, 1.182, 15.299], [-7.829, -2.226, 15.385], [-2.368, 5.413, 15.476], [-7.864, 1.48, 15.526], [-1.428, 3.279, 15.555], [-0.63, 7.11, 15.922], [-6.223, 3.294, 15.923], [-6.267, -0.431, 16.006], [-3.992, 1.412, 17.079], [-9.496, -2.306, 17.146], [-4.003, 5.21, 17.183], [-9.534, 1.386, 17.214], [-7.781, 3.464, 17.82], [-2.326, 3.45, 17.87], [-2.345, -0.324, 17.893], [-7.767, -0.327, 17.932], [-10.496, 3.247, 18.389], [-5.055, -0.523, 18.405], [-10.452, -0.528, 18.504], [-5.048, 3.219, 18.339], [-6.767, -2.278, 19.1], [-1.325, 1.527, 19.077], [-6.76, 1.531, 19.092], [-1.289, 5.243, 19.084], [-8.77, 3.428, 20.12], [-3.332, -0.346, 20.141], [-8.77, -0.345, 20.203], [-3.36, 3.399, 20.136], [-5.047, 5.083, 20.786], [-10.493, -2.45, 20.817], [-5.054, 1.328, 20.808], [-10.49, 1.343, 20.841], [-7.768, -2.121, 21.446], [-2.34, 1.646, 21.425], [-7.775, 1.67, 21.423], [-2.34, 5.409, 21.422], [-6.033, 3.32, 22.076], [-0.621, 7.08, 22.107], [-6.03, -0.46, 22.082], [-0.618, 3.309, 22.089], [-9.516, -2.353, 23.123], [-4.064, 1.429, 23.125], [-9.503, 1.43, 23.137], [-4.051, 5.19, 23.113], [-7.764, 3.541, 23.774], [-2.328, -0.219, 23.815], [-7.764, -0.226, 23.77], [-2.327, 3.522, 23.806], [-10.486, 3.194, 24.43], [-5.035, -0.571, 24.388], [-10.487, -0.57, 24.399], [-5.041, 3.236, 24.378], [-6.758, -2.22, 25.058], [-1.357, 1.546, 25.116], [-6.794, 1.558, 25.014], [-1.335, 5.295, 25.09], [-8.757, 3.376, 26.104], [-3.334, -0.341, 26.147], [-8.786, -0.41, 26.107], [-3.367, 3.338, 26.149], [-5.024, 5.132, 26.83], [-10.457, -2.404, 26.799], [-5.087, 1.376, 26.664], [-10.489, 1.364, 26.864], [-7.736, -2.234, 27.332], [-2.321, 1.561, 27.37], [-7.789, 1.52, 27.317], [-2.328, 5.314, 27.322]]}, "structure_relaxed_in_r2scan": {"lattice_angstrom": [[0.0, 7.528, 0.0], [-10.865, -3.764, 0.0], [3.132, 2.925, 45.805]], "species": ["Si", "Si", "Si", "Si", "Si", "Si", "Si", "Pt", "Pt", "Pt", "Pt", "Pt", "Pt", "Pt", "Pt", "Si", "Si", "Si", "Si", "Se", "Se", "Se", "Se", "Se", "Cd", "Cd", "Cd", "Cd", "Cd", "Se", "Se", "Se", "Se", "Se", "Cd", "Cd", "Cd", "Cd", "Cd", "Se", "Se", "Se", "Se", "Se", "Cd", "Cd", "Cd", "Cd", "Cd", "Se", "Se", "Se", "Se", "Se", "Cd", "Cd", "Cd", "Cd", "Cd", "Se", "Se", "Se", "Se", "Se", "Cd", "Cd", "Cd", "Cd", "Cd", "Se", "Se", "Se", "Se", "Se", "Cd", "Cd", "Cd", "Cd", "Cd", "Se", "Se", "Se", "Se", "Se", "Cd", "Cd", "Cd", "Cd", "Cd", "Se", "Se", "Se", "Se", "Se", "Cd", "Cd", "Cd", "Cd", "Cd", "Si", "Pt", "Pt", "Pt", "Pt", "Pt", "Pt", "Pt", "Pt", "Si", "Si", "Si", "Si", "Si", "Si", "Si", "Si", "Pt", "Pt", "Pt", "Pt", "Pt", "Pt", "Pt", "Pt", "Si", "Si", "Si", "Si", "Si", "Si", "Si", "Si", "Pt", "Pt", "Pt", "Pt", "Pt", "Pt", "Pt", "Pt", "Si", "Si", "Si", "Si", "Si", "Si", "Si", "Si", "Pt", "Pt", "Pt", "Pt", "Pt", "Pt", "Pt", "Pt", "Si", "Si", "Si", "Si", "Si", "Si", "Si", "Si", "Pt", "Pt", "Pt", "Pt", "Pt", "Pt", "Pt", "Pt"], "cartesian_positions_angstrom": [[-9.084, 0.314, -17.858], [-9.102, -3.343, -17.867], [-3.745, 4.138, -17.77], [-3.714, 0.33, -17.725], [-1.706, 6.077, -16.647], [-7.137, 2.36, -16.606], [-1.559, 2.265, -16.634], [-5.46, 0.671, -16.124], [-5.446, 4.07, -16.096], [-10.785, -3.355, -16.146], [-10.779, 0.604, -16.151], [-2.635, 4.055, -15.646], [-2.666, 0.486, -15.588], [-8.139, 0.192, -15.658], [-8.136, 4.481, -15.669], [-6.248, -1.398, -15.35], [-9.442, 2.361, -15.163], [-10.022, -1.392, -15.045], [-4.225, 2.324, -14.902], [-2.24, 6.429, -13.143], [-8.836, 2.431, -12.829], [-6.37, -1.285, -12.819], [-10.72, -1.312, -12.755], [-4.352, 2.437, -12.549], [-2.109, 3.936, -12.26], [-6.609, 3.758, -12.016], [-0.185, -0.083, -11.89], [-8.532, -0.072, -11.884], [-4.216, -0.153, -11.743], [-2.14, 3.778, -9.484], [-6.52, 3.745, -9.339], [0.005, 0.002, -9.265], [-8.673, -0.001, -9.26], [-4.32, -0.008, -9.146], [-10.905, -1.225, -8.419], [-6.521, -1.295, -8.398], [-8.672, 2.519, -8.398], [-2.131, 6.2, -8.397], [-4.287, 2.57, -8.43], [-10.865, -1.255, -5.757], [-6.519, -1.255, -5.757], [-8.692, 2.509, -5.757], [-2.173, 6.273, -5.757], [-4.346, 2.509, -5.757], [-8.692, 0.0, -4.877], [-4.346, 0.0, -4.877], [-6.519, 3.764, -4.877], [0.0, 0.0, -4.877], [-2.173, 3.764, -4.877], [-8.692, 0.0, -2.212], [-4.346, 0.0, -2.212], [-6.519, 3.764, -2.212], [0.0, 0.0, -2.212], [-2.173, 3.764, -2.212], [-10.865, -1.255, -1.332], [-6.519, -1.255, -1.332], [-8.692, 2.509, -1.332], [-2.173, 6.273, -1.332], [-4.346, 2.509, -1.332], [-10.865, -1.255, 1.332], [-6.519, -1.255, 1.332], [-8.692, 2.509, 1.332], [-2.173, 6.273, 1.332], [-4.346, 2.509, 1.332], [-8.692, 0.0, 2.212], [-4.346, 0.0, 2.212], [-6.519, 3.764, 2.212], [0.0, 0.0, 2.212], [-2.173, 3.764, 2.212], [-8.692, 0.0, 4.877], [-4.346, 0.0, 4.877], [-6.519, 3.764, 4.877], [0.0, 0.0, 4.877], [-2.173, 3.764, 4.877], [-10.865, -1.255, 5.757], [-6.519, -1.255, 5.757], [-8.692, 2.509, 5.757], [-2.173, 6.273, 5.757], [-4.346, 2.509, 5.757], [-10.921, -1.32, 8.428], [-6.491, -1.298, 8.429], [-8.712, 2.473, 8.419], [-2.218, 6.324, 8.396], [-4.417, 2.467, 8.376], [-8.708, -0.073, 9.098], [-2.279, 3.773, 9.148], [-0.012, 7.436, 9.374], [-4.362, 0.015, 9.445], [-6.548, 3.724, 9.38], [-2.156, 4.154, 11.739], [0.005, -0.02, 12.034], [-8.614, -0.006, 11.974], [-4.478, 0.276, 12.065], [-6.444, 3.572, 11.97], [-0.215, 2.566, 12.322], [-6.384, -1.454, 12.647], [-2.38, 6.643, 13.159], [-3.853, 3.09, 13.424], [-8.668, 3.24, 13.598], [-8.872, -0.334, 14.304], [-10.578, -2.007, 15.063], [-5.098, 5.184, 15.101], [-5.152, 1.468, 15.12], [-10.605, 1.223, 15.106], [-2.406, 1.207, 15.429], [-7.854, -2.182, 15.478], [-2.375, 5.471, 15.604], [-7.875, 1.42, 15.59], [-1.518, 3.328, 15.466], [-0.629, 7.145, 15.939], [-6.377, 3.349, 15.704], [-6.16, -0.434, 15.98], [-4.028, 1.39, 17.161], [-9.521, -2.345, 17.18], [-4.056, 5.173, 17.217], [-9.572, 1.343, 17.22], [-7.689, 3.457, 17.802], [-2.256, 3.486, 17.908], [-2.272, -0.304, 17.957], [-7.694, -0.336, 17.918], [-10.414, 3.224, 18.443], [-4.982, -0.546, 18.496], [-10.39, -0.553, 18.532], [-4.962, 3.205, 18.481], [-6.73, -2.28, 19.095], [-1.314, 1.554, 19.097], [-6.726, 1.538, 19.075], [-1.293, 5.278, 19.109], [-8.683, 3.452, 20.113], [-3.258, -0.328, 20.175], [-8.679, -0.325, 20.175], [-3.269, 3.429, 20.152], [-5.031, 5.102, 20.821], [-10.468, -2.441, 20.824], [-5.039, 1.334, 20.835], [-10.465, 1.351, 20.837], [-7.754, -2.123, 21.46], [-2.316, 1.648, 21.471], [-7.756, 1.664, 21.437], [-2.316, 5.399, 21.477], [-5.974, 3.302, 22.081], [-0.546, 7.062, 22.113], [-5.97, -0.48, 22.094], [-0.541, 3.295, 22.098], [-9.499, -2.368, 23.126], [-4.056, 1.408, 23.132], [-9.487, 1.412, 23.136], [-4.049, 5.17, 23.124], [-7.704, 3.554, 23.765], [-2.271, -0.222, 23.792], [-7.711, -0.211, 23.761], [-2.267, 3.519, 23.795], [-10.426, 3.194, 24.442], [-4.983, -0.57, 24.402], [-10.431, -0.574, 24.424], [-4.982, 3.228, 24.396], [-6.76, -2.187, 25.067], [-1.353, 1.556, 25.123], [-6.766, 1.581, 25.02], [-1.328, 5.319, 25.081], [-8.691, 3.43, 26.102], [-3.279, -0.31, 26.13], [-8.707, -0.364, 26.098], [-3.293, 3.387, 26.141], [-5.026, 5.108, 26.774], [-10.468, -2.458, 26.77], [-5.058, 1.36, 26.671], [-10.469, 1.288, 26.798], [-7.739, -2.168, 27.348], [-2.345, 1.594, 27.365], [-7.752, 1.591, 27.331], [-2.322, 5.362, 27.308]]}}], "notes_on_the_results": {"notes": ["at electron barriers under 0.16 eV the Fermi level is inside r²SCAN's own conduction band, whose electrons may hold the barrier up", "the search could add or remove atoms at the chemical potentials given, as if from a reservoir, and the interface energy includes what that gained; had the two crystals been their only source, with pure elements left over, the same cells would give 0.96 J/m², or less if those elements reacted in turn", "the calculated gap is 0.2 to 0.4 eV narrower than the measured one"]}, "run_times": ["structure search with the learned potential PET-MAD, 2 runs (115 to 172 atoms): 674 to 1,170 s each on 16 vCPUs (AMD EPYC).", "r²SCAN relaxation in our DFT code (172 atoms): 475 s on 16 vCPUs (AMD EPYC).", "r²SCAN single point in our DFT code (172 atoms): 483 s on 60 vCPUs (AMD EPYC)."]}